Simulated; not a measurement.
{"material": "amorphous As₃₉S₄₀Se₂₁", "nominal_atomic_percent": {"As": 39.0, "S": 40.0, "Se": 21.0}, "how_its_cells_were_made": "A learned potential (a NEP) cooled 6 melts of about 100 atoms (starting temperature 1200 K) at 0.7 K/ps, under 0.3 GPa, and another, PET-MAD, annealed them. VASP, in r²SCAN+rVV10 without spin, then relaxed each glass's atoms and volume at 0 K. The melts were cooled under a load, which was chosen to bring six trial glasses near their measured densities. So fast a quench leaves more disorder than a real glass has, and the composition may really crystallise or unmix.", "cell": "Number 3 of 6. One cell's values scatter about the glass's.", "atoms_in_the_cell": {"As": 38, "S": 39, "Se": 21}, "structure": {"method": "A learned potential's quench, last relaxed in r²SCAN+rVV10 by our DFT code.", "cubic_cell_side_angstrom": 13.882, "positions_angstrom": {"As": [[7.32, 6.74, 8.53], [3.13, 8.91, 5.75], [5.59, 5.9, 12.37], [5.63, 8.94, 10.51], [3.85, 2.28, 6.23], [7.94, 4.58, 3.24], [12.96, 1.52, 5.13], [5.41, 0.44, 13.58], [2.74, 10.98, 12.12], [10.92, 2.95, 2.2], [8.17, 10.05, 3.05], [11.18, 5.71, 7.26], [13.59, 4.04, 8.34], [8.48, 6.92, 5.38], [9.97, 0.06, 6.63], [9.97, 8.12, 13.79], [13.43, 11.67, 8.91], [12.12, 13.58, 0.5], [2.95, 12.95, 5.63], [2.2, 1.63, 3.24], [2.78, 9.07, 1.18], [13.56, 2.78, 13.05], [3.3, 6.33, 3.57], [4.75, 10.99, 7.82], [7.13, 2.89, 11.86], [2.29, 5.01, 12.67], [0.36, 10.51, 5.64], [9.09, 0.62, 13.59], [4.2, 12.09, 1.46], [11.71, 10.5, 0.9], [7.12, 11.42, 8.53], [4.34, 3.55, 9.88], [5.4, 3.11, 1.92], [11.55, 9.01, 3.81], [0.84, 13.71, 11.4], [0.62, 6.74, 10.25], [11.49, 8.67, 9.08], [6.81, 0.49, 6.62]], "S": [[9.09, 2.64, 3.49], [11.09, 0.37, 12.49], [13.36, 12.28, 6.73], [4.84, 8.79, 7.21], [3.89, 5.95, 0.06], [6.38, 8.02, 12.46], [13.43, 5.79, 6.88], [2.79, 0.59, 7.33], [12.66, 8.88, 5.77], [7.05, 4.47, 1.14], [9.72, 10.12, 4.71], [3.37, 9.26, 10.79], [13.38, 13.83, 9.54], [2.73, 6.66, 5.72], [6.45, 1.07, 1.62], [5.05, 11.95, 5.78], [7.99, 0.78, 11.61], [8.18, 12.78, 5.78], [5.07, 7.77, 3.72], [6.48, 13.58, 8.76], [2.37, 11.07, 2.26], [0.96, 6.81, 12.48], [8.4, 12.33, 0.03], [8.74, 8.16, 1.91], [2.11, 3.11, 5.01], [3.28, 0.08, 0.47], [12.85, 5.17, 10.24], [3.91, 0.3, 3.97], [6.04, 3.53, 4.06], [6.58, 3.2, 9.65], [0.0, 1.1, 0.62], [10.61, 6.15, 5.11], [8.64, 1.84, 6.97], [12.71, 10.74, 2.93], [4.63, 10.97, 13.38], [13.22, 11.73, 13.63], [1.56, 9.58, 7.31], [4.99, 2.51, 12.7], [1.74, 7.81, 2.71]], "Se": [[1.15, 4.02, 0.65], [6.57, 11.11, 10.89], [12.31, 8.24, 0.47], [8.6, 8.39, 7.33], [3.68, 4.23, 7.69], [11.09, 11.04, 9.27], [9.62, 8.25, 10.63], [11.38, 3.28, 7.71], [10.64, 5.35, 1.92], [11.03, 0.27, 4.45], [4.26, 5.98, 10.35], [0.46, 0.02, 3.79], [9.94, 5.72, 13.54], [1.3, 2.17, 11.29], [9.1, 12.13, 2.17], [2.94, 12.83, 10.55], [9.03, 6.05, 10.15], [5.16, 8.59, 1.7], [12.72, 3.5, 3.74], [7.67, 5.12, 6.77], [13.31, 8.8, 10.63]]}}, "density": {"method": "The volume that VASP's r²SCAN+rVV10 gave after the learned potential's quench.", "known_error": "It was about 4% under the measured density in 32 chalcogenide glasses and films.", "g_per_cm3": 3.57}, "thermal_conductivity": {"method": "Calculated by the harmonic theory of Allen and Feldman, in r²SCAN+rVV10 without spin, by our plane-wave PAW DFT code. That relaxed the cell's atoms again at its volume, to 0.003 eV/Å, and found its force constants by perturbation theory, at 300 eV and Γ. They were interpolated to 4×4×4 wavevectors, with the long-ranged forces of the Born charges. A mode's diffusivity sums its couplings to the others by the heat flux, and we gave that sum's delta function a Gaussian's standard deviation of 0.51 meV, which is four spacings of the lower half of the modes. The modes have Bose–Einstein statistics, and the structure is frozen at every temperature. Anharmonicity, the long free paths of sound waves, any electrons' heat and a film's interfaces are left out.", "known_error": "It usually reads low, and it failed its check on changes. For about 35 chalcogenide glasses and films at room temperature, it gave a median of about 0.75 of the measured value, and 0.6 to 1.15 for eight in ten. Most bulk selenides read about 0.7, as did Ge₂Sb₂Te₅, the best-measured film, while one laboratory's films and two Te-rich glasses mostly read high. It followed the changes among bulk Ge–Ga–Se glasses, but among like tellurides it did worse than assuming none. Other temperatures are unchecked, and many such glasses soften or crystallise below 600 K.", "at_300_k_w_per_m_k": 0.167, "along_x_y_and_z_at_300_k_w_per_m_k": [0.162, 0.175, 0.164], "by_temperature_w_per_m_k": {"100 K": 0.144, "150 K": 0.156, "200 K": 0.162, "250 K": 0.165, "300 K": 0.167, "400 K": 0.169, "500 K": 0.17, "600 K": 0.17}}, "dielectric_response": {"method": "Perturbation theory in r²SCAN+rVV10 by our DFT code, on one shifted k-point, with the ions' part from the harmonic modes at Γ. One soft mode can dominate that part in a cell.", "known_error": "These weren't checked against measurements, and defect levels in a quenched cell's gap can inflate them. In 99 chalcogenide cells the electronic constant was a median 6% above that of a method in VASP, and the static one 9%.", "electronic_dielectric_constant": 6.78, "static_dielectric_constant": 9.33, "mean_born_charges_e": {"As": 1.88, "S": -1.33, "Se": -0.94}}, "run_times": ["r²SCAN+rVV10 relaxation, perturbation theory with a field and Allen–Feldman sums in our DFT code (98 atoms): 722 s on 16 vCPUs (AMD EPYC)."]}